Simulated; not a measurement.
{"formula": "Ba3CuTi2O8", "space_group": "C2/m", "property": "magnetic ground state among collinear orders", "method": {"name": "r²SCAN+U (U = 3 eV on Cu and 1.4 eV on Ti)", "program": "dft", "known_error": "It can choose the wrong order, or give one to a crystal that really has none, and on three antiferromagnets of divalent Cu in our tests, r²SCAN with a U made the strongest coupling 1.3 to 1.9 times the measured one. Its competing phases and elements may have used any of our builds. Put on one zero, their energies agreed within 0.13 meV per atom in nine of ten, but about one magnetic run in fifty ended in another state."}, "notes": ["The moments are spins alone, and a site's is that within a sphere whose radius is about 0.4 of its atom's shortest bond.", "A label such as O3 counts that element's sites, in the structure's order.", "In our tests on ten oxides and oxychlorides of divalent Cu, the gap in r²SCAN with a U missed measured ones by 0.4 eV on average, and was from 1.0 too narrow to 0.4 too wide.", "With a U, an order of the d orbitals can distort a crystal far more than it really does."], "caution": "Some of these results are doubtful; see the notes after them.", "values": {"magnetic_order": "ferromagnetic", "kind_of_order_is_decided_in_this_method": false, "net_moment_μB_per_formula_unit": 1.0, "magnetisation_T": 0.053, "site_moments_μB": {"Cu": 0.73, "O3": 0.06}, "list_of_orders": [{"order": "spins opposed in none of the Cu–Cu pairs at 5.59 Å, all at 5.95 Å and all at 7.48 Å", "energy_meV_per_magnetic_atom": -0.1}, {"order": "spins opposed in none of the Cu–Cu pairs at 5.59 Å, all at 5.95 Å and none at 7.48 Å", "energy_meV_per_magnetic_atom": -0.1}, {"order": "spins opposed in none of the Cu–Cu pairs at 5.59 Å, none at 5.95 Å and all at 7.48 Å", "energy_meV_per_magnetic_atom": 0.0}, {"order": "parallel spins", "energy_meV_per_magnetic_atom": 0}, {"order": "spins opposed in all of the Cu–Cu pairs at 5.59 Å, half at 5.95 Å and all at 7.48 Å", "energy_meV_per_magnetic_atom": 0.5}]}, "structure": {"cell": {"a": 10.514, "b": 5.589, "c": 7.483, "beta": 95.03}, "sites": [["Ba", "2a", 0, 0, 0], ["Ba", "4i", 0.3306, 0, 0.649], ["Cu", "2c", 0, 0, 0.5], ["Ti", "4i", 0.3446, 0, 0.2176], ["O", "4i", 0.1853, 0, 0.2925], ["O", "4i", 0.3521, 0, 0.9813], ["O", "8j", 0.0748, 0.2414, 0.6721]], "relaxed_in": "r²SCAN+U (U = 3 eV on Cu and 1.4 eV on Ti)", "starting_structure": "a calculated one from the Alexandria database"}, "ground_state": {"method": "r²SCAN+U", "program": "dft", "energy_above_hull_meV_per_atom": 64}, "notes_on_the_results": {"notes": ["By their coarse meshes of k-points, the list's energies can be several meV off.", "The lowest orders that were compared lie within 1 meV per magnetic atom of each other, so in this method the crystal would order only below about 10 K, if at all, unless other pairs of spins couple more strongly.", "The crystal's relaxation began in space group P-3m1 with 14 atoms in the primitive cell, and didn't keep that symmetry.", "The magnetic order is undecided, since the lowest states are too close to rank with confidence. One of them has opposed spins and no net moment, and the values are for another.", "No state is clearly lower than this one, of those found from seven collinear starts. The list's distances and energies, per Cu, are from rougher runs with fewer k-points, on the structure relaxed from parallel spins. With the full k-points, and relaxed only where that promised a gain, the best other state lies 0.1 meV per Cu lower. That is so slight that parallel spins are shown by convention. The list leaves out further states, from +0.5 up.", "The electrons with a U may settle in several states, and this is the lowest that a search found in this cell. The orbitals with a U have less symmetry than the starting structure, and the atoms were free to follow. A run that starts from free atoms' orbitals, with high parallel spins, ends instead in a metal. That lies 32 meV per atom above the lowest state that a search of the orbitals finds, with both on a starting guess that a learned potential had relaxed and DFT hadn't."]}}